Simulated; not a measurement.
{"formula": "BiOF", "space_group": "P4/nmm", "property": "refractive index and optical absorption", "method": {"name": "r²SCAN by independent particles, moved to HSE06's gap, without excitons, local fields, phonons or spin–orbit coupling", "program": "dft", "known_error": "In our tests on 54 crystals with direct gaps over 1.2 eV, it missed the refractive index measured below the gap by 3% on average, while Abbe numbers were about a quarter too high, and absorption near the edge was often only half the measured."}, "notes": ["If p, d or f levels of Bi form a band edge, spin–orbit coupling mixes them, which can brighten a weak or forbidden transition, though not one that parity forbids, and can shrink the spread between polarisations.", "The onsets share the error of HSE06's gap. In our tests on 56 compounds of Tl, Pb or Bi, HSE06 without spin–orbit coupling missed the measured gap by 0.5 eV on average, and was usually too wide.", "The remaining notes are on the crystal's structure and ground state.", "A crystal with this formula and space group has been made, but this one began from another, predicted structure, and needn't have the same arrangement of atoms.", "With spin–orbit coupling a gap in r²SCAN is usually too narrow, so it needn't be nearer the real one than the gap without."], "caution": "Some of these results are doubtful; see the notes after them.", "values": {"refractive_index_at_long_wavelengths": 2.12, "electronic_permittivity": 4.5, "refractive_index_at_589_nm": 2.18, "refractive_index_at_589_nm_by_polarisation": {"across c": 2.21, "along c": 2.12}, "birefringence_at_long_wavelengths": 0.085, "birefringence_at_589_nm": 0.096, "abbe_number": 27, "onset_of_direct_absorption_at_1_per_μm_eV": 4.63, "onset_above_band_gap_eV": 0.8, "onset_of_direct_absorption_at_10_per_μm_eV": 5.14, "direct_absorption_at_589_nm_per_μm": 0, "efficiency_of_an_ideal_solar_cell_0.5_μm_thick_by_direct_absorption_percent": 0.0}, "measured": ["Measured: refractive index 2.213 (zavaritskite, at 589 nm).", "Measured: refractive index 2.213 (zavaritskite, at 589 nm, in the basal plane)."], "structure": {"origin_choice": 2, "cell": {"a": 3.979, "c": 5.764}, "sites": [["Bi", "2c", 0.25, 0.25, 0.2152], ["O", "2a", 0.75, 0.25, 0], ["F", "2b", 0.75, 0.25, 0.5]], "relaxed_in": "r²SCAN", "starting_structure": "a calculated one from the Open Quantum Materials Database"}, "ground_state": {"method": "r²SCAN", "program": "dft", "energy_above_hull_meV_per_atom": 23, "magnetic_order": "none"}, "notes_on_the_results": {"notes": ["Every transition is moved up by 0.78 eV, which makes the least direct gap 4.27 eV, as in HSE06. The band gap in HSE06 is 3.83 eV, and without phonons nothing is absorbed between the two.", "The transition across r²SCAN's least direct gap, at Z, is forbidden or nearly so: its Kane energy 2|p|²/m is under 0.01 eV. The first transition at that point whose mean Kane energy is 1 eV or more lies 1.93 eV higher.", "Direct absorption that is under 1 per μm, but can still matter in a thick piece, begins at the least direct gap of 4.27 eV.", "Some polarisation reaches 1 per μm at 4.42 eV, and at 5.07 eV all of them do, a spread of 0.65 eV. By axis, it is first reached at 5.07 eV across c and 4.42 eV along c.", "Up to 11 eV, the mean ε₂, smoothed by 0.1 eV, has peaks of 8.6 at 6.0 eV and 7.0 at 7.8 eV.", "Spin–orbit coupling, which is left out, narrows the least direct gap by 0.49 eV, and may move the onsets by as much.", "The remaining notes are on the crystal's structure and ground state.", "The crystal lies 23 meV per atom above another structure of this formula, one built by analogy with a form of ScOF, in space group Pbcm.", "Without spin–orbit coupling, a wide gap in r²SCAN of an oxide of Bi is typically within about 10% of the measured edge of absorption."]}, "run_times": {"this_property": ["HSE06 single point with band energies (6 atoms, 64 k-points, bands at 3 k-points): 10 s on 16 vCPUs (AMD EPYC).", "r²SCAN single point with independent-particle optics (6 atoms, 245 k-points, 48 bands, k·p interpolation between the k-points): 20 s on 4 vCPUs (AMD EPYC).", "r²SCAN single point with independent-particle optics (6 atoms, 245 k-points, 1 k-point for the optics, 11 empty bands): 6 s on 4 vCPUs (AMD EPYC).", "Together these used 4.4 vCPU-minutes."]}}